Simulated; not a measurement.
{"formula": "NbVO4", "space_group": "Cmm2", "property": "band gap", "method": {"name": "HSE06, without phonons or spin–orbit coupling", "program": "dft", "known_error": "In our tests on seven magnetic oxides of Ti or V, HSE06's gap was 0.9 to 2.2 eV wider than the measured one."}, "notes": ["Whether the gap is direct is judged in the zone of the magnetic cell, which is twice as large as the crystal's primitive cell and folds its bands.", "HSE06 can hold up moments and open a false gap in a compound that is really a metal, as many with one d electron or a mixed valence are.", "The remaining notes are on the crystal's structure and ground state.", "r²SCAN+U can choose the wrong magnetic order, or give one to a crystal that really has none."], "caution": "The crystal's structure or ground state is in some doubt; see the notes after the results.", "values": {"band_gap_eV": 1.9, "gap_type": "indirect", "least_direct_gap_eV": 2.66, "sizes_of_the_largest_moments_within_atomic_spheres_μB": {"V": 1.53}}, "structure": {"cell": {"a": 6.504, "b": 6.677, "c": 3.077}, "sites": [["Nb", "2a", 0, 0, 0], ["V", "2b", 0, 0.5, 0.4561], ["O", "4d", 0.3003, 0, 0.9463], ["O", "4e", 0, 0.1953, 0.4558]], "relaxed_in": "r²SCAN+U (U = 1 eV on V)", "starting_structure": "a calculated one from the Materials Project"}, "ground_state": {"method": "r²SCAN+U", "program": "dft", "energy_above_hull_meV_per_atom": 34, "band_gap_eV": 0.85, "magnetic_order": "antiferromagnetic"}, "notes_on_the_results": {"notes": ["The remaining notes are on the crystal's structure and ground state.", "The crystal lies 34 meV per atom above another structure of this formula, one from OQMD in space group C2/m."]}, "run_times": {"this_property": ["HSE06 single point with band energies (12 atoms, 70 k-points, bands at 10 k-points, spin-polarised): 80 s on 16 vCPUs (AMD EPYC)."]}}